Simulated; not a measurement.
{"material": "Nb₃Au₂ on In₂AsP(110)", "family": "metallic compounds on III–V and II–VI semiconductors", "design": {"semiconductor": "In2AsP", "face": "(110)", "contact": "Nb3Au2"}, "name": "Nb₃Au₂ on In₂AsP(110)", "semiconductor": "In2AsP", "semiconductor_face": "(110)", "contact": "Nb3Au2", "contact_structure": "relaxed from COD 1510447", "contact_space_group": "I4/mmm", "spin": "none, so any magnetic order is left out", "terminating_element": null, "segregated_element": null, "method": "Periodic cells of alternating semiconductor and contact, each with two interfaces and its own orientation of the contact, which takes the strain. The learned potential PET-MAD chose each cell's endings and arrangement. Our DFT code then relaxed all but the semiconductor's middle in r²SCAN (PAW, 480 eV). A barrier joins r²SCAN's Fermi level to the bulk's HSE06 band edges through the electrostatic potential in that middle, with spin–orbit coupling in the valence edge. It and the interface energy are means of the cell's two interfaces. The interface energy is against the bulk semiconductor and the strained contact, whose strain energy is the learned potential's, at the chemical potentials given, which are in the middle of any range that is left free, and against the pure element for any added atoms. That with no reservoir has each cell at the potentials that favour it least, of those that the two crystals allow with the difference between the two mixed elements held as given. A relaxation has settled once its forces are under 0.12 eV/Å and the next step promises under 0.03 eV, or once they are under 0.35 eV/Å and two steps have gained under 0.03 eV.", "check_against_measurements": {"summary": "This method failed its comparison with measurements on such contacts. Against 47 published barriers of cleanly laid contacts on III–V crystals, nearly all pure metals and two on an antimony-covered face, it was 0.30 eV off (root mean square), and 0.19 eV too low on average. The difference between two contacts on one crystal was 0.22 eV off, which is worse than the 0.17 eV of predicting none, though the difference between two semiconductors under one metal did beat that. These compounds, the ordered alloys and interface energies are unchecked. So these values are this method's, and aren't known to be a real contact's.", "properties": {}}, "notes": ["arsenic's chemical potential is against its layers as r²SCAN relaxed them, which lie much further apart than in grey arsenic", "every interface is clean and at 0 K; the search lets the outer 3 to 4 Å of each crystal mix, which for a reactive metal can take up most or all of the contact, as that may be only 11 Å thick", "the search is short and can miss the lowest arrangement, and the barriers have no image lowering or band bending", "the k-mesh is shifted to leave out the zone's centre, so states at a band's very edge aren't sampled; a negative barrier means that the Fermi level lies in the band, and its size is rough", "VASP supplied the band edges' small steps from the k-mesh to the true extrema, and the spin–orbit shift", "the two mixed elements' chemical potentials differ as the energies of formation of InAs and InP do, or as nearly as the contact allows", "In₂AsP is an ordered crystal, which stands for the alloy with equal parts"], "caution": "Some of these results are doubtful; see the notes after them.", "electron_barrier_eV": 0.03, "hole_barrier_eV": 0.72, "hse06_band_gap_eV": 0.75, "interface_energy_J_per_m2": 0.31, "interface_energy_with_no_reservoir_J_per_m2": 0.64, "values_are": "means over the cells", "cells_without_a_result": 0, "barrier_standard_error_eV": 0.14, "barrier_standard_error_is": "from these cells' scatter", "chemical_potentials_against_the_elements_eV": {"In": -0.37, "As": -0.39, "P": -0.37, "Nb": -0.16, "Au": -0.24}, "cells": [{"contact_face": "(001)", "contact_strains_percent": [1.9, -4.0], "area_angstrom2": 102.0, "formula": "As24Au38In45Nb81P25", "electron_barrier_eV": 0.17, "hole_barrier_eV": 0.58, "interface_energy_J_per_m2": 0.22, "rough_electron_barriers_at_the_semiconductors_upper_and_lower_faces_from_the_field_in_its_middle_eV": [0.27, 0.08], "k_mesh": [4, 4, 1], "largest_force_eV_per_angstrom": 0.096, "relaxation_settled": true, "thickest_mixed_layer_angstrom": 0.7, "contact_atoms": 119, "contact_atoms_over_3.6_angstrom_from_the_semiconductors": 84, "structure_from_the_learned_potential": {"lattice_angstrom": [[8.496, 6.001, 0.0], [-8.496, 6.001, 0.0], [-3.517, 1.763, 45.274]], "species": ["Nb", "Nb", "Nb", "Nb", "Nb", "Nb", "Nb", "Nb", "Nb", "Nb", "Nb", "Nb", "Nb", "Nb", "Nb", "Nb", "Nb", "Nb", "Nb", "Nb", "Nb", "Nb", "Nb", "Nb", "Nb", "Nb", "Nb", "P", "P", "P", "P", "Au", "In", "In", "In", "In", "As", "As", "As", "In", "In", "As", "As", "In", "In", "P", "In", "In", "In", "In", "P", "P", "P", "As", "As", "As", "As", "In", "In", "In", "In", "In", "P", "In", "P", "In", "P", "In", "P", "As", "As", "As", "As", "In", "In", "In", "In", "In", "P", "In", "P", "In", "P", "In", "P", "As", "As", "As", "As", "In", "In", "In", "In", "In", "P", "In", "P", "In", "P", "In", "P", "In", "In", "As", "As", "In", "As", "As", "In", "In", "In", "In", "In", "P", "In", "Au", "As", "As", "As", "P", "P", "P", "P", "Nb", "Nb", "Nb", "Nb", "Nb", "Nb", "Nb", "Nb", "Nb", "Nb", "Nb", "Nb", "Nb", "Nb", "Nb", "Nb", "Nb", "Nb", "Nb", "Nb", "Nb", "Nb", "Nb", "Nb", "Nb", "Nb", "Nb", "Au", "Au", "Au", "Au", "Au", "Au", "Au", "Au", "Au", "Au", "Au", "Au", "Au", "Au", "Au", "Au", "Au", "Au", "Nb", "Nb", "Nb", "Nb", "Nb", "Nb", "Nb", "Nb", "Nb", "Nb", "Nb", "Nb", "Nb", "Nb", "Nb", "Nb", "Nb", "Nb", "Nb", "Nb", "Nb", "Nb", "Nb", "Nb", "Nb", "Nb", "Nb", "Au", "Au", "Au", "Au", "Au", "Au", "Au", "Au", "Au", "Au", "Au", "Au", "Au", "Au", "Au", "Au", "Au", "Au"], "cartesian_positions_angstrom": [[0.592, 9.184, -17.031], [-6.025, 5.867, -17.023], [-3.159, 3.865, -17.019], [3.434, 7.175, -17.007], [-0.356, 1.85, -17.001], [-1.278, 6.522, -16.999], [6.241, 5.186, -16.986], [-4.131, 8.504, -16.964], [1.578, 4.53, -16.961], [2.967, 9.536, -15.57], [-0.8, 4.206, -15.518], [-1.777, 8.813, -15.474], [2.03, 2.201, -15.463], [0.094, 11.51, -15.444], [1.084, 6.852, -15.418], [5.77, 7.555, -15.413], [-3.641, 6.201, -15.384], [3.892, 4.828, -15.361], [6.192, 5.161, -13.93], [3.402, 7.271, -13.897], [0.653, 9.147, -13.902], [-6.073, 5.85, -13.87], [-3.191, 3.882, -13.861], [-0.28, 1.922, -13.841], [-1.238, 6.545, -13.723], [1.506, 4.486, -13.709], [-4.055, 8.415, -13.609], [2.949, 9.54, -12.966], [-0.888, 4.202, -12.916], [-1.624, 9.029, -12.894], [2.032, 2.177, -12.836], [3.876, 5.17, -12.207], [5.864, 7.376, -12.053], [0.016, 11.602, -12.038], [-4.52, 5.928, -11.558], [1.284, 6.609, -11.575], [-2.255, 7.353, -11.403], [0.016, 4.672, -9.77], [4.272, 4.588, -9.727], [-2.094, 2.924, -9.702], [2.023, 8.72, -9.672], [0.064, 10.529, -9.608], [-4.32, 4.379, -9.475], [-2.112, 9.072, -9.327], [2.102, 3.267, -9.188], [-2.106, 1.547, -7.48], [4.261, 6.08, -7.465], [0.019, 5.994, -7.462], [-0.032, 0.051, -7.444], [-4.252, 6.027, -7.423], [-6.38, 7.468, -7.427], [2.114, 7.482, -7.402], [-2.113, 7.451, -7.374], [-4.248, 4.501, -5.309], [0.0, 10.502, -5.309], [0.0, 4.501, -5.309], [4.248, 4.501, -5.309], [2.124, 8.954, -5.309], [-2.124, 8.954, -5.309], [-2.124, 2.953, -5.309], [2.124, 2.953, -5.309], [-4.248, 6.048, -3.186], [2.124, 7.501, -3.186], [0.0, 0.047, -3.186], [-2.124, 7.501, -3.186], [0.0, 6.048, -3.186], [-2.124, 1.5, -3.186], [4.248, 6.048, -3.186], [2.124, 1.5, -3.186], [-4.248, 4.501, -1.062], [0.0, 10.502, -1.062], [0.0, 4.501, -1.062], [4.248, 4.501, -1.062], [2.124, 8.954, -1.062], [-2.124, 8.954, -1.062], [-2.124, 2.953, -1.062], [2.124, 2.953, -1.062], [-4.248, 6.048, 1.062], [2.124, 7.501, 1.062], [0.0, 0.047, 1.062], [-2.124, 7.501, 1.062], [0.0, 6.048, 1.062], [-2.124, 1.5, 1.062], [4.248, 6.048, 1.062], [2.124, 1.5, 1.062], [-4.248, 4.501, 3.186], [0.0, 10.502, 3.186], [0.0, 4.501, 3.186], [4.248, 4.501, 3.186], [2.124, 8.954, 3.186], [-2.124, 8.954, 3.186], [-2.124, 2.953, 3.186], [2.124, 2.953, 3.186], [-4.248, 6.048, 5.309], [2.124, 7.501, 5.309], [0.0, 0.047, 5.309], [-2.124, 7.501, 5.309], [0.0, 6.048, 5.309], [-2.124, 1.5, 5.309], [4.248, 6.048, 5.309], [2.124, 1.5, 5.309], [2.059, 3.187, 7.293], [2.131, 9.05, 7.394], [-0.163, 10.388, 7.488], [-4.146, 4.483, 7.507], [-2.344, 8.814, 7.511], [4.238, 4.657, 7.562], [-0.076, 4.689, 7.602], [-2.082, 2.75, 7.632], [1.207, 6.68, 8.931], [-3.894, 6.735, 8.952], [-0.343, 0.568, 8.988], [4.391, 6.9, 9.145], [-6.393, 7.474, 9.141], [-1.36, 3.899, 10.955], [1.234, 2.098, 11.249], [0.33, 6.542, 11.508], [-0.561, 11.323, 11.52], [-4.295, 5.919, 11.57], [2.272, 9.257, 11.71], [5.151, 7.289, 11.733], [-2.443, 8.611, 11.734], [3.18, 4.583, 11.765], [-0.093, 8.955, 12.587], [2.777, 6.934, 12.596], [5.544, 4.932, 12.606], [-6.659, 5.559, 12.638], [-3.887, 3.578, 12.644], [-4.769, 8.301, 12.657], [-1.988, 6.323, 12.698], [-1.072, 1.611, 12.777], [0.913, 4.313, 12.838], [-0.564, 11.288, 14.323], [-1.517, 3.956, 14.328], [1.346, 1.93, 14.332], [0.397, 6.634, 14.343], [-4.334, 5.947, 14.349], [2.283, 9.287, 14.345], [-2.452, 8.617, 14.372], [5.088, 7.274, 14.388], [3.234, 4.616, 14.404], [-0.083, 8.953, 15.867], [-6.692, 5.627, 15.878], [-1.979, 6.274, 15.898], [2.744, 6.964, 15.901], [-3.859, 3.622, 15.899], [5.583, 4.94, 15.902], [-1.023, 1.61, 15.898], [-4.814, 8.266, 15.91], [0.858, 4.282, 15.921], [5.108, 7.278, 17.438], [-1.503, 3.939, 17.426], [0.384, 6.625, 17.428], [-0.548, 11.276, 17.422], [1.33, 1.943, 17.435], [3.224, 4.615, 17.442], [2.272, 9.292, 17.426], [-4.337, 5.942, 17.441], [-2.439, 8.608, 17.433], [-3.862, 3.608, 19.001], [-1.971, 6.274, 18.998], [-0.083, 8.95, 19.0], [-1.029, 1.606, 19.0], [0.857, 4.283, 18.996], [2.745, 6.952, 18.998], [-6.696, 5.613, 19.004], [-4.802, 8.28, 19.002], [5.586, 4.942, 19.0], [5.106, 7.277, 20.534], [-1.502, 3.942, 20.53], [0.386, 6.614, 20.529], [-0.556, 11.28, 20.535], [1.331, 1.948, 20.532], [3.22, 4.615, 20.534], [2.274, 9.281, 20.534], [-4.333, 5.946, 20.532], [-2.443, 8.612, 20.533], [5.577, 4.949, 22.089], [-1.031, 1.615, 22.089], [0.856, 4.282, 22.086], [-0.085, 8.949, 22.088], [-6.694, 5.618, 22.088], [-4.807, 8.284, 22.088], [2.744, 6.951, 22.089], [-3.863, 3.614, 22.088], [-1.973, 6.283, 22.085], [5.105, 7.282, 23.648], [-1.506, 3.95, 23.641], [0.388, 6.613, 23.642], [-0.557, 11.285, 23.647], [1.328, 1.949, 23.648], [3.213, 4.617, 23.644], [2.274, 9.287, 23.646], [-4.329, 5.953, 23.64], [-2.447, 8.62, 23.644], [5.57, 4.944, 25.175], [-1.033, 1.626, 25.18], [0.85, 4.276, 25.17], [-0.083, 8.936, 25.172], [-6.68, 5.622, 25.174], [-4.806, 8.286, 25.176], [2.74, 6.953, 25.172], [-3.864, 3.613, 25.173], [-1.96, 6.29, 25.163], [5.09, 7.28, 26.743], [-1.509, 3.971, 26.742], [0.392, 6.596, 26.758], [-0.551, 11.28, 26.707], [1.333, 1.954, 26.759], [3.198, 4.618, 26.738], [2.27, 9.284, 26.751], [-4.302, 5.952, 26.726], [-2.441, 8.606, 26.752]]}, "structure_relaxed_in_r2scan": {"lattice_angstrom": [[8.496, 6.001, 0.0], [-8.496, 6.001, 0.0], [-3.472, 1.765, 45.219]], "species": ["Nb", "Nb", "Nb", "Nb", "Nb", "Nb", "Nb", "Nb", "Nb", "Nb", "Nb", "Nb", "Nb", "Nb", "Nb", "Nb", "Nb", "Nb", "Nb", "Nb", "Nb", "Nb", "Nb", "Nb", "Nb", "Nb", "Nb", "P", "P", "P", "P", "Au", "In", "In", "In", "In", "As", "As", "As", "In", "In", "As", "As", "In", "In", "P", "In", "In", "In", "In", "P", "P", "P", "As", "As", "As", "As", "In", "In", "In", "In", "In", "P", "In", "P", "In", "P", "In", "P", "As", "As", "As", "As", "In", "In", "In", "In", "In", "P", "In", "P", "In", "P", "In", "P", "As", "As", "As", "As", "In", "In", "In", "In", "In", "P", "In", "P", "In", "P", "In", "P", "In", "In", "As", "As", "In", "As", "As", "In", "In", "In", "In", "In", "P", "In", "Au", "As", "As", "As", "P", "P", "P", "P", "Nb", "Nb", "Nb", "Nb", "Nb", "Nb", "Nb", "Nb", "Nb", "Nb", "Nb", "Nb", "Nb", "Nb", "Nb", "Nb", "Nb", "Nb", "Nb", "Nb", "Nb", "Nb", "Nb", "Nb", "Nb", "Nb", "Nb", "Au", "Au", "Au", "Au", "Au", "Au", "Au", "Au", "Au", "Au", "Au", "Au", "Au", "Au", "Au", "Au", "Au", "Au", "Nb", "Nb", "Nb", "Nb", "Nb", "Nb", "Nb", "Nb", "Nb", "Nb", "Nb", "Nb", "Nb", "Nb", "Nb", "Nb", "Nb", "Nb", "Nb", "Nb", "Nb", "Nb", "Nb", "Nb", "Nb", "Nb", "Nb", "Au", "Au", "Au", "Au", "Au", "Au", "Au", "Au", "Au", "Au", "Au", "Au", "Au", "Au", "Au", "Au", "Au", "Au"], "cartesian_positions_angstrom": [[0.554, 9.176, -16.975], [-6.054, 5.856, -16.968], [-3.212, 3.854, -16.979], [3.379, 7.171, -16.955], [-0.375, 1.84, -16.994], [-1.336, 6.518, -16.953], [6.206, 5.204, -16.956], [-4.162, 8.517, -16.932], [1.533, 4.523, -16.94], [2.909, 9.538, -15.515], [-0.857, 4.182, -15.505], [-1.805, 8.803, -15.45], [1.987, 2.167, -15.432], [0.079, 11.506, -15.395], [1.02, 6.829, -15.356], [5.738, 7.53, -15.384], [-3.698, 6.172, -15.327], [3.84, 4.858, -15.348], [6.172, 5.154, -13.931], [3.305, 7.254, -13.861], [0.586, 9.166, -13.879], [-6.078, 5.841, -13.804], [-3.234, 3.785, -13.85], [-0.317, 1.895, -13.854], [-1.302, 6.452, -13.744], [1.45, 4.45, -13.726], [-4.193, 8.524, -13.73], [2.892, 9.529, -12.915], [-0.923, 4.139, -12.916], [-1.781, 8.96, -12.882], [1.99, 2.137, -12.771], [3.849, 5.134, -12.201], [5.807, 7.351, -12.01], [-0.126, 11.568, -12.041], [-3.826, 5.994, -11.93], [1.305, 6.529, -11.525], [-1.522, 7.326, -11.224], [0.004, 4.62, -9.744], [4.267, 4.533, -9.733], [-2.169, 2.919, -9.687], [2.07, 8.761, -9.739], [0.098, 10.574, -9.606], [-4.301, 4.543, -9.704], [-2.078, 9.122, -9.272], [2.101, 3.237, -9.141], [-2.13, 1.55, -7.462], [4.261, 6.056, -7.482], [0.048, 6.004, -7.472], [-0.033, 0.081, -7.435], [-4.222, 5.983, -7.494], [-6.355, 7.442, -7.386], [2.144, 7.517, -7.435], [-2.098, 7.45, -7.364], [-4.248, 4.501, -5.309], [0.0, 10.502, -5.309], [0.0, 4.501, -5.309], [4.248, 4.501, -5.309], [2.124, 8.954, -5.309], [-2.124, 8.954, -5.309], [-2.124, 2.953, -5.309], [2.124, 2.953, -5.309], [-4.248, 6.048, -3.186], [2.124, 7.501, -3.186], [0.0, 0.047, -3.186], [-2.124, 7.501, -3.186], [0.0, 6.048, -3.186], [-2.124, 1.5, -3.186], [4.248, 6.048, -3.186], [2.124, 1.5, -3.186], [-4.248, 4.501, -1.062], [0.0, 10.502, -1.062], [0.0, 4.501, -1.062], [4.248, 4.501, -1.062], [2.124, 8.954, -1.062], [-2.124, 8.954, -1.062], [-2.124, 2.953, -1.062], [2.124, 2.953, -1.062], [-4.248, 6.048, 1.062], [2.124, 7.501, 1.062], [0.0, 0.047, 1.062], [-2.124, 7.501, 1.062], [0.0, 6.048, 1.062], [-2.124, 1.5, 1.062], [4.248, 6.048, 1.062], [2.124, 1.5, 1.062], [-4.248, 4.501, 3.186], [0.0, 10.502, 3.186], [0.0, 4.501, 3.186], [4.248, 4.501, 3.186], [2.124, 8.954, 3.186], [-2.124, 8.954, 3.186], [-2.124, 2.953, 3.186], [2.124, 2.953, 3.186], [-4.248, 6.048, 5.309], [2.124, 7.501, 5.309], [0.0, 0.047, 5.309], [-2.124, 7.501, 5.309], [0.0, 6.048, 5.309], [-2.124, 1.5, 5.309], [4.248, 6.048, 5.309], [2.124, 1.5, 5.309], [2.031, 3.211, 7.306], [2.123, 9.071, 7.387], [-0.18, 10.368, 7.476], [-4.134, 4.46, 7.513], [-2.37, 8.8, 7.53], [4.232, 4.662, 7.567], [-0.119, 4.705, 7.609], [-2.05, 2.729, 7.627], [1.116, 6.736, 8.932], [-3.93, 6.735, 8.949], [-0.346, 0.576, 8.95], [4.342, 6.954, 9.14], [-6.426, 7.464, 9.115], [-1.322, 3.869, 10.987], [1.268, 2.092, 11.261], [0.343, 6.526, 11.541], [-0.523, 11.34, 11.531], [-4.288, 5.93, 11.578], [2.288, 9.262, 11.739], [5.196, 7.337, 11.75], [-2.426, 8.64, 11.763], [3.215, 4.603, 11.755], [-0.068, 8.96, 12.621], [2.806, 6.958, 12.637], [5.562, 4.961, 12.628], [-6.65, 5.586, 12.686], [-3.865, 3.594, 12.706], [-4.757, 8.321, 12.682], [-1.97, 6.336, 12.741], [-1.037, 1.604, 12.824], [0.94, 4.317, 12.847], [-0.542, 11.295, 14.342], [-1.492, 3.964, 14.33], [1.351, 1.954, 14.341], [0.409, 6.634, 14.36], [-4.317, 5.961, 14.364], [2.295, 9.298, 14.366], [-2.434, 8.622, 14.384], [5.113, 7.291, 14.402], [3.24, 4.624, 14.402], [-0.074, 8.949, 15.885], [-6.687, 5.645, 15.89], [-1.961, 6.263, 15.91], [2.765, 6.974, 15.915], [-3.836, 3.624, 15.921], [5.582, 4.949, 15.916], [-1.017, 1.615, 15.904], [-4.814, 8.277, 15.922], [0.866, 4.289, 15.921], [5.119, 7.284, 17.432], [-1.492, 3.939, 17.428], [0.395, 6.627, 17.417], [-0.547, 11.286, 17.411], [1.332, 1.956, 17.425], [3.222, 4.624, 17.432], [2.284, 9.307, 17.408], [-4.329, 5.95, 17.421], [-2.437, 8.61, 17.41], [-3.854, 3.619, 19.008], [-1.968, 6.281, 19.001], [-0.077, 8.955, 18.996], [-1.021, 1.612, 19.013], [0.861, 4.289, 19.007], [2.752, 6.963, 19.004], [-6.689, 5.625, 19.003], [-4.798, 8.284, 19.004], [5.588, 4.944, 19.003], [5.11, 7.282, 20.53], [-1.496, 3.952, 20.532], [0.391, 6.623, 20.528], [-0.548, 11.281, 20.526], [1.336, 1.952, 20.532], [3.223, 4.618, 20.526], [2.278, 9.292, 20.527], [-4.328, 5.954, 20.526], [-2.435, 8.616, 20.524], [5.582, 4.948, 22.078], [-1.028, 1.614, 22.082], [0.862, 4.284, 22.08], [-0.081, 8.951, 22.076], [-6.69, 5.62, 22.078], [-4.8, 8.284, 22.08], [2.751, 6.953, 22.079], [-3.858, 3.616, 22.08], [-1.967, 6.282, 22.078], [5.109, 7.278, 23.631], [-1.495, 3.947, 23.629], [0.397, 6.619, 23.628], [-0.557, 11.28, 23.634], [1.33, 1.948, 23.63], [3.215, 4.617, 23.631], [2.277, 9.284, 23.632], [-4.328, 5.951, 23.627], [-2.439, 8.614, 23.629], [5.569, 4.938, 25.15], [-1.028, 1.617, 25.159], [0.862, 4.281, 25.155], [-0.086, 8.941, 25.161], [-6.686, 5.622, 25.151], [-4.804, 8.29, 25.157], [2.751, 6.953, 25.156], [-3.856, 3.607, 25.155], [-1.956, 6.288, 25.149], [5.108, 7.265, 26.74], [-1.491, 3.96, 26.738], [0.401, 6.602, 26.75], [-0.558, 11.276, 26.715], [1.333, 1.953, 26.757], [3.208, 4.626, 26.742], [2.27, 9.292, 26.746], [-4.309, 5.953, 26.719], [-2.45, 8.611, 26.754]]}}, {"contact_face": "(001)", "contact_strains_percent": [1.9, -3.9], "area_angstrom2": 102.0, "formula": "As24Au27In49Nb55P27", "electron_barrier_eV": -0.1, "hole_barrier_eV": 0.85, "interface_energy_J_per_m2": 0.4, "depth_of_the_deepest_atom_whose_bonding_differs_from_the_bulks_angstrom": 4.1, "k_mesh": [4, 2, 1], "largest_force_eV_per_angstrom": 0.104, "relaxation_settled": true, "thickest_mixed_layer_angstrom": 4.5, "contact_atoms": 82, "contact_atoms_over_3.6_angstrom_from_the_semiconductors": 43, "structure_from_the_learned_potential": {"lattice_angstrom": [[4.248, 6.001, 0.0], [-12.744, 6.001, 0.0], [3.282, -1.581, 39.977]], "species": ["Nb", "Nb", "Nb", "Nb", "Nb", "Nb", "Nb", "Nb", "Nb", "Nb", "Nb", "Nb", "Nb", "Nb", "Nb", "Nb", "Nb", "Nb", "Nb", "Nb", "Nb", "Nb", "Nb", "Nb", "Nb", "Nb", "Nb", "P", "P", "P", "As", "As", "As", "In", "Nb", "As", "In", "In", "In", "In", "In", "P", "In", "In", "P", "P", "In", "P", "As", "As", "As", "As", "In", "In", "In", "In", "In", "P", "In", "P", "In", "P", "In", "P", "As", "As", "As", "As", "In", "In", "In", "In", "In", "P", "In", "P", "In", "P", "In", "P", "As", "As", "As", "As", "In", "In", "In", "In", "In", "P", "In", "P", "In", "P", "In", "P", "In", "As", "In", "In", "As", "As", "As", "In", "P", "In", "P", "In", "In", "P", "In", "P", "As", "As", "In", "As", "Au", "In", "As", "In", "In", "Au", "Au", "In", "In", "In", "In", "Au", "Au", "Au", "Au", "Au", "Au", "P", "P", "P", "P", "Nb", "Nb", "Nb", "Nb", "Nb", "Nb", "Nb", "Nb", "Nb", "Nb", "Nb", "Nb", "Nb", "Nb", "Nb", "Nb", "Nb", "Nb", "Nb", "Nb", "Nb", "Nb", "Nb", "Nb", "Nb", "Nb", "Nb", "Au", "Au", "Au", "Au", "Au", "Au", "Au", "Au", "Au", "Au", "Au", "Au", "Au", "Au", "Au", "Au", "Au", "Au"], "cartesian_positions_angstrom": [[-7.077, 7.124, -15.224], [2.813, 5.095, -15.204], [-10.409, 7.764, -15.215], [-0.977, 2.41, -15.188], [-6.589, 10.467, -15.188], [-3.794, 6.446, -15.154], [-0.497, 5.775, -15.142], [-4.242, 3.127, -15.14], [-7.524, 3.8, -15.147], [-8.526, 9.155, -13.723], [0.913, 3.747, -13.68], [-1.888, 7.808, -13.646], [-5.149, 8.493, -13.641], [-8.97, 5.775, -13.648], [-12.271, 6.427, -13.647], [-2.387, 4.448, -13.586], [1.366, 7.089, -13.582], [-5.664, 5.125, -13.55], [-7.152, 7.285, -12.135], [-0.96, 2.387, -12.047], [-0.554, 5.744, -12.022], [2.86, 5.056, -12.042], [-10.374, 7.741, -11.97], [-3.821, 6.466, -11.903], [-4.26, 3.275, -11.852], [-7.515, 3.765, -11.853], [-6.545, 10.442, -11.86], [-1.826, 7.712, -11.085], [-8.508, 9.137, -11.074], [-5.212, 8.334, -10.954], [0.896, 3.76, -10.933], [-12.315, 6.432, -10.818], [-8.817, 5.841, -10.77], [1.362, 7.104, -10.264], [-6.245, 6.032, -9.862], [-3.934, 4.845, -9.753], [-1.498, 3.649, -9.213], [-6.558, 3.36, -9.009], [-6.433, 9.827, -8.896], [-9.916, 9.634, -8.843], [-0.084, 5.826, -7.652], [-6.478, 7.472, -7.629], [-8.613, 5.853, -7.629], [4.204, 6.004, -7.579], [-2.152, 1.54, -7.512], [-10.608, 7.537, -7.464], [-4.242, 6.138, -7.348], [-2.084, 7.494, -7.353], [-8.496, 4.501, -5.309], [-4.248, 4.501, -5.309], [-8.496, 10.502, -5.309], [0.0, 4.501, -5.309], [-6.372, 8.954, -5.309], [-2.124, 8.954, -5.309], [-10.62, 8.954, -5.309], [-2.124, 2.953, -5.309], [-8.496, 6.048, -3.186], [-6.372, 7.501, -3.186], [-4.248, 6.048, -3.186], [-2.124, 7.501, -3.186], [0.0, 0.047, -3.186], [-10.62, 7.501, -3.186], [0.0, 6.048, -3.186], [-2.124, 1.5, -3.186], [-8.496, 4.501, -1.062], [-4.248, 4.501, -1.062], [-8.496, 10.502, -1.062], [0.0, 4.501, -1.062], [-6.372, 8.954, -1.062], [-2.124, 8.954, -1.062], [-10.62, 8.954, -1.062], [-2.124, 2.953, -1.062], [-8.496, 6.048, 1.062], [-6.372, 7.501, 1.062], [-4.248, 6.048, 1.062], [-2.124, 7.501, 1.062], [0.0, 0.047, 1.062], [-10.62, 7.501, 1.062], [0.0, 6.048, 1.062], [-2.124, 1.5, 1.062], [-8.496, 4.501, 3.186], [-4.248, 4.501, 3.186], [-8.496, 10.502, 3.186], [0.0, 4.501, 3.186], [-6.372, 8.954, 3.186], [-2.124, 8.954, 3.186], [-10.62, 8.954, 3.186], [-2.124, 2.953, 3.186], [-8.496, 6.048, 5.309], [-6.372, 7.501, 5.309], [-4.248, 6.048, 5.309], [-2.124, 7.501, 5.309], [0.0, 0.047, 5.309], [-10.62, 7.501, 5.309], [0.0, 6.048, 5.309], [-2.124, 1.5, 5.309], [-6.386, 9.018, 7.341], [-8.47, 4.457, 7.382], [-10.636, 8.993, 7.389], [-2.105, 8.905, 7.446], [-8.511, 10.536, 7.449], [-0.016, 4.488, 7.446], [-4.26, 4.478, 7.481], [-2.132, 2.919, 7.485], [-6.468, 7.482, 9.39], [-8.51, 5.949, 9.53], [-10.611, 7.462, 9.513], [-4.258, 6.095, 9.542], [-0.094, 0.11, 9.546], [-2.094, 7.447, 9.554], [0.036, 5.997, 9.597], [-2.161, 1.575, 9.737], [-6.543, 8.665, 11.415], [-8.49, 10.228, 11.488], [-8.441, 4.078, 11.61], [-10.3, 8.472, 11.637], [-2.043, 8.388, 11.74], [-0.109, 4.519, 12.007], [-4.408, 5.57, 12.161], [-2.158, 2.27, 12.4], [-8.563, 6.875, 13.041], [0.579, 2.239, 13.329], [-2.426, 5.018, 13.519], [-0.325, 7.093, 13.543], [-5.901, 4.087, 13.745], [-5.246, 7.49, 13.8], [-8.099, 11.445, 13.855], [-5.374, 10.444, 14.071], [-0.382, 4.687, 15.264], [-7.257, 6.161, 15.368], [-10.365, 6.896, 15.407], [-0.972, 1.594, 15.431], [-3.397, 8.899, 15.468], [-3.779, 5.544, 15.975], [-4.232, 2.181, 15.976], [2.762, 4.211, 16.005], [-6.633, 9.506, 16.112], [-5.615, 4.16, 16.881], [-5.251, 7.472, 16.904], [-1.877, 6.831, 16.888], [-2.419, 3.592, 16.896], [-8.058, 11.454, 16.938], [-8.559, 8.264, 16.959], [1.383, 6.188, 16.929], [0.954, 2.856, 16.966], [-9.044, 4.858, 17.106], [-0.487, 4.873, 18.5], [-0.985, 1.528, 18.521], [-7.101, 6.192, 18.549], [-3.322, 8.838, 18.548], [-10.434, 6.861, 18.569], [-3.791, 5.524, 18.601], [-4.258, 2.204, 18.596], [2.795, 4.202, 18.626], [-6.66, 9.517, 18.691], [-5.216, 7.506, 20.119], [-8.98, 4.873, 20.146], [-8.078, 11.548, 20.16], [1.391, 6.215, 20.098], [-1.902, 6.876, 20.107], [-8.552, 8.175, 20.163], [0.882, 2.843, 20.106], [-2.349, 3.547, 20.108], [-5.693, 4.189, 20.13], [-3.326, 8.85, 21.65], [-7.098, 6.198, 21.673], [-10.446, 6.852, 21.686], [-0.989, 1.534, 21.68], [-4.243, 2.205, 21.654], [-6.649, 9.524, 21.681], [2.765, 4.193, 21.663], [-0.48, 4.878, 21.653], [-3.773, 5.529, 21.669], [-5.206, 7.532, 23.233], [-9.0, 4.844, 23.231], [-8.098, 11.515, 23.271], [1.386, 6.201, 23.282], [-1.875, 6.883, 23.258], [-8.556, 8.192, 23.241], [0.908, 2.871, 23.278], [-2.367, 3.532, 23.268], [-5.674, 4.184, 23.228]]}, "structure_relaxed_in_r2scan": {"lattice_angstrom": [[4.248, 6.001, 0.0], [-12.744, 6.001, 0.0], [3.296, -1.647, 39.947]], "species": ["Nb", "Nb", "Nb", "Nb", "Nb", "Nb", "Nb", "Nb", "Nb", "Nb", "Nb", "Nb", "Nb", "Nb", "Nb", "Nb", "Nb", "Nb", "Nb", "Nb", "Nb", "Nb", "Nb", "Nb", "Nb", "Nb", "Nb", "P", "P", "P", "As", "As", "As", "In", "Nb", "As", "In", "In", "In", "In", "In", "P", "In", "In", "P", "P", "In", "P", "As", "As", "As", "As", "In", "In", "In", "In", "In", "P", "In", "P", "In", "P", "In", "P", "As", "As", "As", "As", "In", "In", "In", "In", "In", "P", "In", "P", "In", "P", "In", "P", "As", "As", "As", "As", "In", "In", "In", "In", "In", "P", "In", "P", "In", "P", "In", "P", "In", "As", "In", "In", "As", "As", "As", "In", "P", "In", "P", "In", "In", "P", "In", "P", "As", "As", "In", "As", "Au", "In", "As", "In", "In", "Au", "Au", "In", "In", "In", "In", "Au", "Au", "Au", "Au", "Au", "Au", "P", "P", "P", "P", "Nb", "Nb", "Nb", "Nb", "Nb", "Nb", "Nb", "Nb", "Nb", "Nb", "Nb", "Nb", "Nb", "Nb", "Nb", "Nb", "Nb", "Nb", "Nb", "Nb", "Nb", "Nb", "Nb", "Nb", "Nb", "Nb", "Nb", "Au", "Au", "Au", "Au", "Au", "Au", "Au", "Au", "Au", "Au", "Au", "Au", "Au", "Au", "Au", "Au", "Au", "Au"], "cartesian_positions_angstrom": [[-7.065, 7.2, -15.208], [2.818, 5.138, -15.194], [-10.406, 7.816, -15.212], [-0.969, 2.483, -15.149], [-6.577, 10.503, -15.193], [-3.784, 6.51, -15.152], [-0.498, 5.832, -15.134], [-4.222, 3.203, -15.104], [-7.513, 3.864, -15.153], [-8.503, 9.184, -13.689], [0.932, 3.827, -13.67], [-1.868, 7.87, -13.669], [-5.16, 8.546, -13.658], [-8.959, 5.845, -13.662], [-12.259, 6.489, -13.646], [-2.351, 4.522, -13.571], [1.406, 7.156, -13.572], [-5.654, 5.186, -13.562], [-7.114, 7.285, -12.132], [-0.918, 2.492, -12.082], [-0.484, 5.841, -12.042], [2.912, 5.09, -12.097], [-10.371, 7.799, -11.986], [-3.829, 6.525, -11.96], [-4.19, 3.27, -11.972], [-7.524, 3.82, -11.956], [-6.545, 10.48, -11.895], [-1.808, 7.77, -11.115], [-8.481, 9.155, -11.025], [-5.192, 8.385, -10.961], [0.917, 3.873, -10.902], [-12.329, 6.492, -10.786], [-8.822, 5.84, -10.84], [1.422, 7.166, -10.294], [-6.379, 6.06, -9.753], [-4.073, 4.888, -9.808], [-1.592, 3.718, -9.255], [-6.666, 3.365, -9.039], [-6.429, 9.89, -8.914], [-9.984, 9.632, -8.816], [-0.086, 5.815, -7.666], [-6.423, 7.54, -7.596], [-8.555, 5.855, -7.618], [4.194, 5.998, -7.62], [-2.196, 1.502, -7.54], [-10.6, 7.502, -7.442], [-4.215, 6.129, -7.383], [-2.084, 7.51, -7.37], [-8.496, 4.501, -5.309], [-4.248, 4.501, -5.309], [-8.496, 10.502, -5.309], [0.0, 4.501, -5.309], [-6.372, 8.954, -5.309], [-2.124, 8.954, -5.309], [-10.62, 8.954, -5.309], [-2.124, 2.953, -5.309], [-8.496, 6.048, -3.186], [-6.372, 7.501, -3.186], [-4.248, 6.048, -3.186], [-2.124, 7.501, -3.186], [0.0, 0.047, -3.186], [-10.62, 7.501, -3.186], [0.0, 6.048, -3.186], [-2.124, 1.5, -3.186], [-8.496, 4.501, -1.062], [-4.248, 4.501, -1.062], [-8.496, 10.502, -1.062], [0.0, 4.501, -1.062], [-6.372, 8.954, -1.062], [-2.124, 8.954, -1.062], [-10.62, 8.954, -1.062], [-2.124, 2.953, -1.062], [-8.496, 6.048, 1.062], [-6.372, 7.501, 1.062], [-4.248, 6.048, 1.062], [-2.124, 7.501, 1.062], [0.0, 0.047, 1.062], [-10.62, 7.501, 1.062], [0.0, 6.048, 1.062], [-2.124, 1.5, 1.062], [-8.496, 4.501, 3.186], [-4.248, 4.501, 3.186], [-8.496, 10.502, 3.186], [0.0, 4.501, 3.186], [-6.372, 8.954, 3.186], [-2.124, 8.954, 3.186], [-10.62, 8.954, 3.186], [-2.124, 2.953, 3.186], [-8.496, 6.048, 5.309], [-6.372, 7.501, 5.309], [-4.248, 6.048, 5.309], [-2.124, 7.501, 5.309], [0.0, 0.047, 5.309], [-10.62, 7.501, 5.309], [0.0, 6.048, 5.309], [-2.124, 1.5, 5.309], [-6.393, 9.022, 7.346], [-8.472, 4.454, 7.367], [-10.652, 9.005, 7.395], [-2.099, 8.902, 7.452], [-8.519, 10.547, 7.446], [-0.024, 4.515, 7.461], [-4.254, 4.481, 7.465], [-2.124, 2.906, 7.514], [-6.459, 7.453, 9.355], [-8.532, 5.95, 9.495], [-10.631, 7.467, 9.516], [-4.236, 6.071, 9.568], [-0.132, 0.132, 9.556], [-2.074, 7.414, 9.515], [0.078, 5.985, 9.669], [-2.169, 1.621, 9.781], [-6.562, 8.655, 11.345], [-8.512, 10.217, 11.471], [-8.627, 4.18, 11.63], [-10.316, 8.472, 11.628], [-2.233, 8.462, 11.626], [-0.218, 4.632, 12.16], [-4.357, 5.599, 12.196], [-2.194, 2.272, 12.546], [-8.703, 6.906, 13.186], [0.584, 2.324, 13.366], [-2.465, 5.134, 13.72], [-0.51, 7.282, 13.541], [-6.12, 4.218, 13.605], [-5.284, 7.552, 13.794], [-8.139, 11.518, 13.82], [-5.472, 10.441, 14.136], [-0.306, 4.69, 15.29], [-7.211, 6.157, 15.396], [-10.437, 6.961, 15.439], [-0.895, 1.581, 15.466], [-3.342, 8.922, 15.48], [-3.755, 5.534, 15.962], [-4.196, 2.155, 16.0], [2.797, 4.228, 16.004], [-6.617, 9.49, 16.133], [-5.569, 4.17, 16.93], [-5.207, 7.488, 16.95], [-1.855, 6.823, 16.931], [-2.383, 3.552, 16.92], [-8.015, 11.449, 17.028], [-8.548, 8.263, 16.984], [1.439, 6.19, 16.975], [0.993, 2.891, 17.037], [-8.997, 4.856, 17.098], [-0.46, 4.863, 18.504], [-0.939, 1.537, 18.53], [-7.091, 6.177, 18.543], [-3.305, 8.85, 18.528], [-10.39, 6.848, 18.572], [-3.765, 5.531, 18.601], [-4.234, 2.188, 18.608], [2.833, 4.198, 18.655], [-6.608, 9.512, 18.699], [-5.2, 7.504, 20.111], [-8.964, 4.869, 20.13], [-8.041, 11.536, 20.16], [1.412, 6.21, 20.101], [-1.879, 6.856, 20.079], [-8.526, 8.161, 20.164], [0.914, 2.841, 20.086], [-2.325, 3.534, 20.102], [-5.671, 4.177, 20.102], [-3.301, 8.843, 21.622], [-7.076, 6.179, 21.653], [-10.422, 6.846, 21.671], [-0.958, 1.532, 21.65], [-4.234, 2.208, 21.635], [-6.634, 9.523, 21.676], [2.798, 4.193, 21.654], [-0.459, 4.875, 21.633], [-3.755, 5.518, 21.636], [-5.186, 7.522, 23.23], [-8.985, 4.835, 23.238], [-8.07, 11.522, 23.276], [1.419, 6.207, 23.265], [-1.857, 6.875, 23.241], [-8.536, 8.177, 23.244], [0.929, 2.866, 23.261], [-2.35, 3.534, 23.254], [-5.651, 4.188, 23.23]]}}], "notes_on_the_results": {"notes": ["at electron barriers under 0.10 eV the Fermi level is inside r²SCAN's own conduction band, whose electrons may hold the barrier up", "in 1 of its 2 cells the two crystals have mixed, so the interface isn't abrupt: the barrier there is that of the mixed layer found, and not of the contact's own crystal and face, and the interface energy includes the heat of that reaction, as far as this thin cell and short search let it go", "the search could add or remove atoms at the chemical potentials given, as if from a reservoir, and the interface energy includes what that gained; had the two crystals been their only source, with pure elements left over or the alloy's proportions shifted, the same cells would give 0.64 J/m², or less if those elements reacted in turn"]}, "run_times": ["structure search with the learned potential PET-MAD, 2 runs (182 to 213 atoms): 843 to 1,041 s each on 16 vCPUs (AMD EPYC, Intel Xeon).", "r²SCAN relaxation in our DFT code, 2 runs (182 to 213 atoms): 424 to 1,292 s each on 60 vCPUs (AMD EPYC, Intel Xeon).", "r²SCAN single point in our DFT code (213 atoms): 1,254 s on 60 vCPUs (AMD EPYC).", "r²SCAN single point in our DFT code (182 atoms): 170 s on 60 vCPUs (AMD EPYC)."]}